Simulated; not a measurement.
{"formula": "IrInSn", "space_group": "F-43m", "property": "Bader charges", "method": {"name": "r²SCAN, with Bader's analysis of the density", "program": "our DFT code", "known_error": "In our tests on over 100 crystals, our DFT code's and VASP's mean charges of an element differed by 0.01 e in the median, and by about 0.3 e at most, in perchlorates, where our DFT code's match a calculation with all the electrons."}, "notes": ["A Bader charge is not an oxidation state: in a salt it's usually smaller, and in an alloy it also counts how the atoms share the space.", "Our own script averages the atoms' charges, and gives any maximum of the density on a bond between two like atoms of a non-metal or metalloid to those atoms.", "Electrons between the atoms, as in an electride, count as an atom's unless the density has a maximum there.", "The values leave out spin–orbit coupling."], "values": {"mean_charges_e": {"Ir": -1.39, "In": 0.73, "Sn": 0.66}, "mean_basin_volumes_Å3": {"Ir": 24.9, "In": 18.4, "Sn": 20.6}}, "structure": {"cell": {"a": 6.346}, "sites": [["Ir", "4a", 0, 0, 0], ["In", "4c", 0.25, 0.25, 0.25], ["Sn", "4d", 0.75, 0.75, 0.75]], "relaxed_in": "r²SCAN", "starting_structure": "a calculated one from the Alexandria database"}, "ground_state": {"method": "r²SCAN", "program": "our DFT code", "energy_above_hull_meV_per_atom": 32, "magnetic_order": "none"}, "run_times": {"this_property": ["Our DFT code, r²SCAN single point with Bader charges (3 atoms, 15×15×15 k-mesh): 14 s on 4 vCPUs (Intel Xeon)."]}}